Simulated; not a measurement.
{"formula": "Bi3BS6", "space_group": "Cmc2_1", "property": "Bader charges", "method": {"name": "r²SCAN, with Bader's analysis of the density", "program": "our DFT code", "known_error": "In our tests on over 100 crystals, our DFT code's and VASP's mean charges of an element differed by 0.01 e in the median, and by about 0.3 e at most, in perchlorates, where our DFT code's match a calculation with all the electrons."}, "notes": ["Sites are numbered by element in the order of the structure's list, and are given only where an element's atoms differ by 0.05 e or more.", "A Bader charge is not an oxidation state: in a salt it's usually smaller, and in an alloy it also counts how the atoms share the space.", "Our own script averages the atoms' charges, and gives any maximum of the density on a bond between two like atoms of a non-metal or metalloid to those atoms.", "The values leave out spin–orbit coupling.", "The remaining notes are on the crystal's structure and ground state.", "Without spin–orbit coupling, the gap in r²SCAN of a compound of Pb, Bi or Po can be far wider than the real one, as it is in PbTe and Bi₂Te₃.", "With spin–orbit coupling a gap in r²SCAN is usually too narrow, so it needn't be nearer the real one than the gap without."], "values": {"mean_charges_e": {"Bi": 1.42, "B": 1.58, "S": -0.97}, "charges_of_unlike_sites_e": {"S1": -1.06, "S2": -1.0, "S3": -0.98, "S4": -0.91}, "mean_basin_volumes_Å3": {"Bi": 22.3, "B": 4.1, "S": 27.0}}, "structure": {"cell": {"a": 10.808, "b": 13.447, "c": 6.423}, "sites": [["Bi", "4a", 0, 0.1059, 0], ["Bi", "8b", 0.1842, 0.3932, 0.0679], ["B", "4a", 0, 0.3053, 0.6242], ["S", "4a", 0, 0.2889, 0.3272], ["S", "4a", 0, 0.44, 0.734], ["S", "8b", 0.1474, 0.2451, 0.7522], ["S", "8b", 0.16, 0.0232, 0.2939]], "relaxed_in": "r²SCAN", "starting_structure": "a calculated one from the Alexandria database"}, "ground_state": {"method": "r²SCAN", "program": "our DFT code", "energy_above_hull_meV_per_atom": 73, "magnetic_order": "none"}, "run_times": {"this_property": ["Our DFT code, r²SCAN single point with Bader charges (20 atoms, 90 k-points): 46 s on 4 vCPUs (AMD EPYC)."]}}